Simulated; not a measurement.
{"formula": "CaPdVO5", "space_group": "P-1", "property": "magnetic ground state among collinear orders", "method": {"name": "r²SCAN", "program": "dft", "known_error": "On insulators without a U in our tests, it told rightly whether a magnet has a net moment or is an antiferromagnet in 124 of 135, missed measured ordered moments by 0.4 μB on average, and gave an order to 9 of 22 that really have none. Its competing phases and elements may have used any of our builds. Put on one zero, their energies agreed within 0.13 meV per atom in nine of ten, but about one magnetic run in fifty ended in another state."}, "notes": ["The moments are spins alone, and a site's is that within a sphere whose radius is about 0.4 of its atom's shortest bond.", "A label such as Pd2 counts that element's sites, in the structure's order."], "caution": "Some of these results are doubtful; see the notes after them.", "values": {"magnetic_order": "antiferromagnetic", "kind_of_order_is_decided_in_this_method": false, "net_moment_μB_per_formula_unit": 0.0, "site_moments_μB": {"Pd2": [0.26, -0.26], "Pd1": [0.64, -0.64], "O2": [0.25, -0.25], "O1": [0.08, -0.08], "O5": [0.05, -0.05]}, "list_of_orders_from_another_structure_or_filling": [{"order": "parallel spins", "energy_meV_per_magnetic_atom": 0}, {"order": "the ground state's order (spins opposed in none of the Pd–Pd pairs at 3.47 Å and half at 5.80 Å)", "energy_meV_per_magnetic_atom": 12.6}, {"order": "spins opposed in none of the Pd–Pd pairs at 3.47 Å and 3/4 at 5.80 Å", "energy_meV_per_magnetic_atom": 17.2}, {"order": "spins opposed in none of the Pd–Pd pairs at 3.47 Å and all at 5.80 Å", "energy_meV_per_magnetic_atom": 28}, {"order": "spins opposed in all of the Pd–Pd pairs at 3.47 Å and half at 5.80 Å (0.2 to 0.5 μB on Pd)", "energy_meV_per_magnetic_atom": 67}]}, "structure": {"cell": {"a": 5.681, "b": 6.022, "c": 6.915, "alpha": 107.04, "beta": 97.72, "gamma": 111.11}, "sites": [["Ca", "2i", 0.3541, 0.6986, 0.2341], ["Pd", "1a", 0, 0, 0], ["Pd", "1b", 0, 0, 0.5], ["V", "2i", 0.3284, 0.6583, 0.7459], ["O", "2i", 0.0694, 0.6502, 0.852], ["O", "2i", 0.085, 0.9125, 0.2418], ["O", "2i", 0.2862, 0.3588, 0.5925], ["O", "2i", 0.3704, 0.8475, 0.606], ["O", "2i", 0.3992, 0.2428, 0.0451]], "relaxed_in": "r²SCAN", "starting_structure": "a calculated one from the Alexandria database"}, "ground_state": {"method": "r²SCAN", "program": "dft", "energy_above_hull_meV_per_atom": 82}, "notes_on_the_results": {"notes": ["The lowest orders lie so close that the rougher and the final runs rank them differently, so the kind of order isn't decided.", "By their coarse meshes of k-points, the list's energies can be several meV off.", "The runs in the list of orders had another structure, spin state or filling of the orbitals than the ground state, so their energies don't measure the coupling of its spins.", "The crystal's relaxation began in space group C2/c with 16 atoms in the primitive cell, and didn't keep that symmetry.", "Spins are opposed in all of the Pd1–Pd1 pairs at 5.68 Å and in none at 6.02 Å. The spins form alternating (100) layers, 5.1 Å apart.", "No state is clearly lower than this one, of those found from 14 collinear starts. The list's distances and energies, per magnetic atom, are from rougher runs with fewer k-points, on the structure to which parallel spins first relaxed. With the two compared states relaxed and with the full k-points, this state lies 1.6 meV per magnetic atom below parallel spins. The list leaves out further states, from +49 up. The atoms that count as magnetic here are half of the Pd.", "This order ends lower than in the list, after a relaxation that strains the crystal by up to 6.0% and shifts atoms by up to 0.31 Å.", "Parallel spins gain 143 meV per magnetic atom by a distortion that changes the crystal's symmetry, to which an opposed order led, and the comparison allows for that.", "Without a U, the gap in r²SCAN of a compound with moments on an open d shell can be several times too narrow."]}}